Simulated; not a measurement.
{"title": "Ga(CH₃)₃(g) → Ga(CH₃)₂* + CH₃*, at the two atoms of one dimer (bare As and bare As) on AlAs(001)-c(4×4)β", "sort": "dissociative adsorption", "process": "epitaxy on AlAs from the vapour, or its doping, pretreatment or contamination", "equation": "Ga(CH₃)₃(g) → Ga(CH₃)₂* + CH₃*", "surface": "AlAs(001)-c(4×4)β: blocks of three As dimers on a whole layer of As. It is clean. The site is the two atoms of one dimer (As and As), which are bare. That dimer is the middle one of its block. In the equation, * marks a group on the surface.", "molecules": ["trimethylgallium"], "series": [{"series": "dissociative adsorption, as the crystal changes (reaction: Ga(CH₃)₃(g) → Ga(CH₃)₂* + CH₃*; face: (001)-c(4×4)β; cover of the other sites: none; at the two atoms of one dimer (bare As and bare As))", "what_changes": "the crystal", "here": "AlAs"}, {"series": "dissociative adsorption, as the face changes (reaction: Ga(CH₃)₃(g) → Ga(CH₃)₂* + CH₃*; crystal: AlAs; cover of the other sites: none)", "what_changes": "the face", "here": "(001)-c(4×4)β, at the two atoms of one dimer (bare As and bare As)"}, {"series": "dissociative adsorption, as the reaction changes (crystal: AlAs; face: (001)-c(4×4)β; cover of the other sites: none; at the two atoms of one dimer (bare As and bare As))", "what_changes": "the reaction", "here": "Ga(CH₃)₃(g) → Ga(CH₃)₂* + CH₃*"}], "method": {"slab": "The slab has 8 atomic layers, and was built at the bulk's r²SCAN+rVV10 lattice constants. Its lowest two layers are held, as is the underside's ending of H on three dangling bonds in four. The top's reconstruction and cover were chosen, and weren't tested against others. For this record DFT relaxed all but the 28 held atoms of the slab's 74 (Al₂₄As₃₈H₁₂), in a periodic cell of 11.33 by 11.33 Å at 90° (1.28 nm²) that is 27.5 Å high.", "dft": "Plane-wave PAW DFT in our DFT code, with a cutoff of 510 eV (around which the plane waves fade out), a 2×2 mesh of k-points shifted from Γ by 0.5 and 0.5 of a step, Gaussian smearing of 0.02 eV and a dipole correction. Each gas is one molecule in a box, at the same cutoff. Structures were converged on r²SCAN+rVV10's own forces, to 0.03 eV/Å unless a doubt says otherwise, by our optimiser, in which a learned potential only chooses the next point. Each energy is then a single point with a search for lower electronic states, magnetic ones included. The values in HSE06-D3(BJ), rev-vdW-DF2 and RPBE are such single points on r²SCAN+rVV10's structures, and not those methods' own minima or saddles. RPBE has no dispersion term, so can put a state that dispersion binds, as it does a large adsorbed molecule, far too high.", "search": "Paths were searched with the potential PET-MAD (PET-MAD-S 1.6, learned from r²SCAN without spin), with D3(BJ) added. From 2 choices of reacting atoms it relaxed 398 poses with the bonds half made, tried to climb from 44 of them to saddles, and drove the bonds from 78 other starts, and found 17 paths, repeats included. 4 of the lowest paths were then tried in DFT. The record gives one that runs downhill from the gas if there is one, and otherwise the lowest, preferring those without side reactions. Each saddle has a negative curvature in DFT, and was followed down on both sides. A lower path, or another reaction altogether, may exist. Any barrier between the gas and the path's start wasn't searched for in DFT.", "zero_point_terms": "They are harmonic, from the vibrations of 19 atoms at and around the reacting bonds, with all the others held. Each is for r²SCAN+rVV10's own states, and needn't suit a method whose value is between others.", "warnings": "The optimiser's points go through the program's interface for dynamics, which can warn of a trajectory's energy whenever the search jumps to an unrelated structure. A real change of electronic state at a given structure shows against its single point, and is then listed as a doubt."}, "known_errors": ["This sort of step missed our check against measurements. Against 3 measured activation energies of hydrides' and HCl's sticking on Si(001) and Ge(001), with zero-point terms added and the lowest of our mechanisms for each, r²SCAN+rVV10 was off by 0.33 eV on average (98% of their mean size), and too low in each. On the same structures the error was 0.26 eV (77%) in HSE06-D3(BJ), 0.21 eV (62%) in rev-vdW-DF2, 0.19 eV (57%) in RPBE. An apparent activation energy of sticking is only a rough measure of the saddle's energy from the gas.", "In 94 random steps of this kind, a second search with two to four times the tries found a path more than 0.1 eV lower, or one with no barrier, in 6, where barriers averaged 1.0 eV. Six slower ones hadn't ended, and neither search can find a mechanism that wasn't among its routes.", "On our structures, mostly of non-metals, VASP's single points repeated 133 of r²SCAN+rVV10's barriers to 0.008 eV on average (1% of their mean size), and 159 reaction energies to 0.012 eV (1%). A finer k-mesh moved such values by under 0.01 eV on average (under 1%), and by 0.17 eV at most.", "Energies are electronic ones, extrapolated to no smearing, with no zero-point, thermal or entropy terms and no spin–orbit coupling. They hold for this slab and coverage, and the slab's size wasn't varied for this case."], "doubts": ["Some of these results are doubtful; see the notes after them."], "reacting_bonds": {"site_and_mechanism": "Ga(CH₃)₂ goes to a surface As atom and CH₃ to the other", "bonds_to_form": ["Ga75–As4", "C76–As6"], "bonds_to_break": ["Ga75–C76"], "bonds_free_to_break_or_stay": ["As4–As6"]}, "outcome": "One saddle was found on the path.", "values": [{"quantity": "barrier"}, {"quantity": "saddle's energy from the gas"}, {"quantity": "reverse barrier"}, {"quantity": "largest rise"}, {"quantity": "adsorption energy", "definition": "The energy of the adsorbed complex less that of the reactants apart. It's negative where the gas binds, before it reacts. Only places near the reacting sites were searched.", "eV": {"r²SCAN+rVV10": -0.62, "HSE06-D3(BJ)": -0.77, "rev-vdW-DF2": -0.54, "RPBE": 0.18}, "agreement": "The slab's 3 methods with dispersion agree on the sign, and span 0.23 eV, or 37% of r²SCAN+rVV10's value. RPBE, without dispersion, has the opposite sign to r²SCAN+rVV10.", "zero_point_term_to_add_eV": {"r²SCAN+rVV10": 0.04}}, {"quantity": "reaction energy", "definition": "The energy of the path's end less that of the reactants apart. It's negative where the step releases energy. The product is the minimum in which this path ends, and may not be the lowest.", "eV": {"r²SCAN+rVV10": -1.18, "HSE06-D3(BJ)": -1.41, "rev-vdW-DF2": -0.92, "RPBE": 0.06}, "agreement": "The slab's 3 methods with dispersion agree on the sign, and span 0.49 eV, or 42% of r²SCAN+rVV10's value. RPBE, without dispersion, has the opposite sign to r²SCAN+rVV10.", "zero_point_term_to_add_eV": {"r²SCAN+rVV10": 0.1}}], "states": {"about": "All of these are r²SCAN+rVV10's, unless a key names another method. An atom's number is its place in the cell, and a bonded neighbour is any atom within about 1.3 times the sum of the covalent radii, which at a saddle can be a mere contact. Energies count from the surface before the step, with any arriving gas far away. An imaginary wavenumber is from DFT's curvature along a direction that the optimiser's model gave, so its size is a lower limit. Bader's charges are left out where their basins were doubtful, and on a slab with covalent bonds between like atoms, where their signs can mislead. Löwdin's are on another scale, and are too positive by the electrons that their orbitals miss, as their mean shows. A slab's gap and edges are those of the whole thin slab at its k-points, surface states and underside included, so they aren't the material's own. Those points omit Γ, so they can overstate even the slab's gap, and serve only to compare states. Where a molecule has no bound empty level, its LUMO is a state of its box. The dipole is the whole cell's, and is positive where its positive end is on top.", "in_order": [{"state": "the surface before the step", "is": "a minimum", "lengths_Å": {"As4–As6": 2.57}, "bonded_neighbours_Å": {"As4": "As10 2.50, As11 2.50, As6 2.57", "As6": "As14 2.50, As12 2.50, As4 2.57"}, "loewdin_charges_e": {"As4": 0.09, "As6": 0.09, "mean of all atoms": 0.03}, "gap_eV": {"r²SCAN+rVV10": 1.21, "HSE06-D3(BJ)": 1.66}, "band_edges_from_the_vacuum_eV": {"r²SCAN+rVV10": {"highest_filled": -5.33, "lowest_empty": -4.13}, "HSE06-D3(BJ)": {"highest_filled": -5.56, "lowest_empty": -3.9}}, "dipole_e_Å": -0.38}, {"state": "the arriving gas", "is": "a molecule of GaC₃H₉", "lengths_Å": {"Ga75–C76": 1.96}, "bonded_neighbours_Å": {"Ga75": "C80 1.96, C76 1.96, C84 1.96", "C76": "H78 1.09, H79 1.09, H77 1.09, Ga75 1.96"}, "loewdin_charges_e": {"Ga75": 0.96, "C76": -0.8, "mean of all atoms": 0.03}, "homo_lumo_gap_eV": {"r²SCAN+rVV10": 5.45, "HSE06-D3(BJ)": 6.18}}, {"state": "the adsorbed complex", "is": "a minimum off the path, the lowest that was found with the gas whole, which may lie at another site", "energy_eV": -0.62, "lengths_Å": {"Ga75–C76": 1.98, "Ga75–As2": 2.76, "H81–As7": 3.1}, "bonded_neighbours_Å": {"As2": "As8 2.45, As10 2.49, As3 2.59, Ga75 2.76", "As7": "Al18 2.45, Al15 2.45, As1 2.47", "Ga75": "C84 1.97, C80 1.98, C76 1.98, As2 2.76", "C76": "H77 1.09, H78 1.09, H79 1.10, Ga75 1.98", "H81": "C80 1.09"}, "loewdin_charges_e": {"As2": 0.18, "As7": -0.22, "Ga75": 0.73, "C76": -0.77, "H81": 0.17, "mean of all atoms": 0.03}, "gap_eV": {"r²SCAN+rVV10": 1.17, "HSE06-D3(BJ)": 1.64}, "dipole_e_Å": -0.55, "other_bonds_since_the_reactants": "As2–Ga75 formed"}, {"state": "the path's start", "is": "a minimum", "energy_eV": -0.57, "lengths_Å": {"Ga75–As4": 4.34, "C76–As6": 3.52, "Ga75–C76": 1.97, "As4–As6": 2.56}, "other_bonds_since_the_reactants": "As6–Ga75 formed"}, {"state": "the saddle", "is": "a saddle", "energy_eV": 0.76, "lengths_Å": {"Ga75–As4": 4.12, "C76–As6": 2.27, "Ga75–C76": 2.4, "As4–As6": 2.86}, "angles_deg": {"C76–Ga75–As4": 99, "As6–As4–Ga75": 35, "Ga75–C76–As6": 62, "As4–As6–C76": 163}, "imaginary_wavenumber_per_cm": 220, "bonded_neighbours_Å": {"As4": "As10 2.46, As11 2.46, As6 2.86", "As6": "C76 2.27, Ga75 2.41, As12 2.50, As14 2.51, As4 2.86", "Ga75": "C84 1.94, C80 1.94, C76 2.40, As6 2.41", "C76": "H78 1.09, H79 1.09, H77 1.10, As6 2.27, Ga75 2.40"}, "loewdin_charges_e": {"As4": -0.15, "As6": 0.31, "Ga75": 0.75, "C76": -0.69, "mean of all atoms": 0.03}, "gap_eV": {"r²SCAN+rVV10": 0.9, "HSE06-D3(BJ)": 1.28}, "dipole_e_Å": 0.12, "other_bonds_since_the_reactants": "As6–Ga75 formed"}, {"state": "the path's end", "is": "a minimum", "energy_eV": -1.18, "lengths_Å": {"Ga75–As4": 2.49, "C76–As6": 1.96, "Ga75–C76": 3.78, "As4–As6": 4.05}, "bonded_neighbours_Å": {"As4": "Ga75 2.49, As10 2.49, As11 2.49", "As6": "C76 1.96, As14 2.47, As12 2.48, Ga75 2.61", "Ga75": "C84 1.98, C80 1.98, As4 2.49, As6 2.61", "C76": "H78 1.09, H79 1.09, H77 1.09, As6 1.96"}, "loewdin_charges_e": {"As4": -0.03, "As6": 0.41, "Ga75": 0.47, "C76": -0.61, "mean of all atoms": 0.03}, "gap_eV": {"r²SCAN+rVV10": 1.27, "HSE06-D3(BJ)": 1.74}, "dipole_e_Å": -0.13, "other_bonds_since_the_reactants": "As6–Ga75 formed"}]}, "structures": {"about": "Positions in Å of the reacting groups and the atoms that hold them, with the vacuum along +z. The slab is periodic in its plane, so two bonded atoms may be printed a cell apart. The minima and saddles are r²SCAN+rVV10's.", "the path's start": "As4 6.20 6.19 16.72; As6 8.01 8.01 16.67; As10 7.19 4.40 15.29; As11 4.40 7.19 15.29; As12 9.86 7.05 15.29; As14 7.06 9.85 15.29; Ga75 8.47 8.87 19.27; C76 8.98 10.70 18.73; H77 9.26 11.26 19.63; H78 9.85 10.71 18.06; H79 8.17 11.24 18.25; C80 9.90 7.60 19.74; H81 10.18 7.77 20.78; H82 9.58 6.55 19.66; H83 10.79 7.73 19.13; C84 6.63 8.50 19.88; H85 6.38 7.44 19.87; H86 6.55 8.84 20.92; H87 5.87 9.05 19.32", "the saddle": "As4 6.19 6.18 16.64; As6 8.21 8.20 16.73; As10 7.13 4.35 15.28; As11 4.35 7.12 15.29; As12 9.92 7.04 15.34; As14 7.03 9.92 15.33; Ga75 8.58 8.46 19.10; C76 9.61 9.84 17.43; H77 10.39 9.67 18.18; H78 10.17 9.98 16.51; H79 9.05 10.74 17.65; C80 9.94 7.29 19.84; H81 10.23 7.66 20.82; H82 9.55 6.27 19.95; H83 10.82 7.25 19.19; C84 7.31 9.68 19.93; H85 6.36 9.17 20.11; H86 7.71 10.03 20.88; H87 7.11 10.54 19.29", "the path's end": "As4 5.47 5.47 16.81; As6 8.33 8.34 16.75; As10 7.13 4.35 15.34; As11 4.35 7.13 15.34; As12 9.92 7.10 15.31; As14 7.10 9.92 15.30; Ga75 6.86 6.86 18.33; C76 9.50 9.51 17.79; H77 10.10 8.88 18.44; H78 10.15 10.11 17.15; H79 8.86 10.16 18.38; C80 8.18 5.82 19.37; H81 8.25 6.29 20.36; H82 7.83 4.79 19.51; H83 9.18 5.77 18.94; C84 5.82 8.17 19.38; H85 4.84 7.76 19.61; H86 6.35 8.32 20.33; H87 5.68 9.14 18.91"}, "notes_on_the_results": {"doubts": ["Another proposed path, which might be lower, came to nothing in DFT. A fragment took another site first."]}, "run_times": ["relaxations with the learned potential PET-MAD and D3(BJ) (74 atoms): 19 s on 8 vCPUs (AMD EPYC).", "search for the step's paths with the learned potential PET-MAD and D3(BJ), 2 runs (87 atoms): 9,057 to 10,974 s each on 16 vCPUs (Intel Xeon).", "r²SCAN+rVV10 relaxation in our DFT code, with the learned potential PET-MAD choosing the steps, 7 runs (74 to 87 atoms): 76 to 373 s each on 16 vCPUs (AMD EPYC, Intel Xeon).", "r²SCAN+rVV10 single point in our DFT code, with a search for lower electronic states, 10 runs (74 to 87 atoms): 104 to 325 s each on 16 vCPUs (AMD EPYC, AMD EPYC 9755, Intel Xeon, Intel Xeon 6975P-C).", "r²SCAN+rVV10 relaxation of a molecule in our DFT code, with the learned potential PET-MAD choosing the steps (13 atoms): 19 s on 8 vCPUs (AMD EPYC).", "r²SCAN+rVV10 single point of a molecule in our DFT code, with a search for lower electronic states (13 atoms): 30 s on 8 vCPUs (AMD EPYC).", "r²SCAN+rVV10 search for saddles and their ends in our DFT code, with the learned potential PET-MAD choosing the steps, 2 runs (87 atoms): 22,248 to 24,244 s each on 16 vCPUs (Intel Xeon).", "search for the lowest product with the learned potential PET-MAD and D3(BJ) (87 atoms): 472 s on 16 vCPUs (AMD EPYC).", "rev-vdW-DF2 single point of a molecule in our DFT code, with a search for lower electronic states (13 atoms): 15 s on 8 vCPUs (AMD EPYC).", "RPBE single point of a molecule in our DFT code, with a search for lower electronic states (13 atoms): 14 s on 8 vCPUs (AMD EPYC).", "HSE06-D3(BJ) single point of a molecule in our DFT code, with a search for lower electronic states (13 atoms): 25 s on 8 vCPUs (AMD EPYC).", "ωB97M-V single point of a molecule in our DFT code, with a search for lower electronic states (13 atoms): 55 s on 8 vCPUs (AMD EPYC).", "rev-vdW-DF2 single point in our DFT code, with a search for lower electronic states, 3 runs (74 to 87 atoms): 110 to 213 s each on 16 vCPUs (Intel Xeon).", "RPBE single point in our DFT code, with a search for lower electronic states, 3 runs (74 to 87 atoms): 48 to 99 s each on 16 vCPUs (AMD EPYC, Intel Xeon).", "HSE06-D3(BJ) single point in our DFT code, with a search for lower electronic states, 3 runs (74 to 87 atoms): 23 to 25 s each on one H100.", "ωB97M-V single point in our DFT code, with a search for lower electronic states, 2 runs (74 to 87 atoms): 52 to 58 s each on one H100.", "r²SCAN+rVV10 force constants by finite differences in our DFT code, 6 runs (74 to 87 atoms): 426 to 5,815 s each on 16 vCPUs (AMD EPYC, Intel Xeon, Intel Xeon 6975P-C).", "r²SCAN+rVV10 force constants by finite differences in our DFT code (13 atoms): 217 s on 8 vCPUs (AMD EPYC).", "rev-vdW-DF2 single points on 3 structures in our DFT code, with a search for lower electronic states (87 atoms): 546 s on 16 vCPUs (Intel Xeon).", "RPBE single points on 3 structures in our DFT code, with a search for lower electronic states (87 atoms): 492 s on 16 vCPUs (Intel Xeon).", "HSE06-D3(BJ) single points on 3 structures in our DFT code, with a search for lower electronic states (87 atoms): 3,322 s on 16 vCPUs (Intel Xeon)."]}